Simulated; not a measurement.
{"formula": "Y2GaAs", "space_group": "Cmcm", "property": "orbital make-up of the electronic states", "method": {"name": "r²SCAN, with Löwdin's projections of the states", "program": "our DFT code", "known_error": "In our tests on 61 crystals, our DFT code and VASP agreed within 0.05 eV on a centre and 1 point on a share nine times in ten, but another choice of orbitals often changes a share by 10 to 60% of itself, and typically moves a centre by 0.1 eV, or by 0.3 for an early metal's d and 0.7 for a metal's p."}, "notes": ["Our DFT code projects the states on free atoms' orbitals, made orthogonal by Löwdin's method, and our own script averages over energy, so counts and shares are approximate.", "A shell's centre is the mean energy of the middle 80% of its filled states, over all its element's atoms, and its marks are the means around their 10% and 90% points. Its count includes its share of the bonds, so a formally empty shell has one too.", "Energies are from the Fermi level, and states are counted down to −17 eV. A shell may have gaps between its marks, so its centre is a mean and needn't be a level. Weight in a distant band can pull a mark far out, and the centre too.", "Densities of states are of both spins, and are converged to about 5%, except beside narrow peaks and in dips. Those at the Fermi level are averaged over about 0.1 eV, so beside a steep edge they take in its tail.", "The rest of the states lies in shells that aren't named, such as most elements' outer s, or in no orbital, as between the atoms. Most metals' empty p shells aren't projected on, so their neighbours' counts and shares take in part of that weight.", "The d shell of Y is wide enough to take in part of the neighbours' states, so its weight in the filled states and at the Fermi level can be too high."], "values": {"filled_shells": {"Y 4d": {"electrons_per_atom": 1.9, "centre_eV": null, "lower_mark_eV": null, "upper_mark_eV": -0.4}, "Ga 4s": {"electrons_per_atom": 1.1, "centre_eV": -6.25, "lower_mark_eV": -8.2, "upper_mark_eV": -3.3}, "Ga 4p": {"electrons_per_atom": 2.4, "centre_eV": -1.87, "lower_mark_eV": null, "upper_mark_eV": -0.6}, "As 4s": {"electrons_per_atom": 1.5, "centre_eV": -10.83, "lower_mark_eV": -11.2, "upper_mark_eV": -10.3}, "As 4p": {"electrons_per_atom": 4.0, "centre_eV": -2.77, "lower_mark_eV": -4.0, "upper_mark_eV": -1.7}}, "states_at_the_fermi_level_per_eV_per_atom": 0.38, "mean_states_per_eV_per_atom_in_ranges_from_the_fermi_level": {"−1.5 to 0 eV": 0.49, "−0.3 to 0 eV": 0.3, "0 to 0.3 eV": 0.53, "0 to 1.5 eV": 0.41}, "shares_at_the_fermi_level_percent": {"Y 4d": 79, "Ga 4p": 14, "As 4p": 3, "Ga 4s": 1, "the rest": 4}, "states_at_the_fermi_level_per_eV_per_atom_of_its_element": {"Y 4d": 0.6, "Ga 4s": 0.012, "Ga 4p": 0.21, "As 4s": 0.001, "As 4p": 0.049}}, "structure": {"cell": {"a": 4.209, "b": 22.798, "c": 4.091}, "sites": [["Y", "4c", 0, 0.0649, 0.25], ["Y", "4c", 0, 0.314, 0.25], ["Ga", "4c", 0, 0.4644, 0.25], ["As", "4c", 0, 0.188, 0.25]], "relaxed_in": "r²SCAN", "starting_structure": "a calculated one from the Alexandria database"}, "ground_state": {"method": "r²SCAN", "program": "our DFT code", "energy_above_hull_meV_per_atom": 15, "magnetic_order": "none"}, "notes_on_the_results": {"notes": ["Part of Y 4d lies far down, among the s bands, which pull its lower mark down to −7.4 eV, and can pull its centre too, which comes out at −2.36 eV, so neither is given as a value.", "Part of Ga 4p lies far down, among the s bands, which pull its lower mark down to −5.6 eV, so that isn't given as a value.", "Within 1.5 eV of the Fermi level the density of states, per eV and atom and averaged over about 0.1 eV, is highest (0.82) at −0.95 eV. Within 1.5 eV of the Fermi level it is lowest (0.28) at −0.30 eV."]}, "run_times": {"this_property": ["Our DFT code, r²SCAN single point with density of states (8 atoms, 9×9×9 k-mesh, 16×16×16 k-mesh for the density of states): 45 s on 16 vCPUs (AMD EPYC)."]}}